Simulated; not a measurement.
{"formula": "K2NaCrBr6", "space_group": "P2_1/c", "property": "magnetic ordering temperature, exchange couplings and magnons", "method": {"name": "r²SCAN+U+rVV10 (U = 1 eV on Cr) fit to collinear orders' energies, with a classical Monte Carlo", "program": "The DFT code and UppASD 6.0.2", "known_error": "On oxides and fluorides with a U it was mostly too low, and came within a quarter of the measured ordering temperature for 7 of 9 in our first test but only 1 of 11 in a second, where it gave 0.1 to 2 times the measured one, and it was far too high for a ferromagnetic iodide."}, "notes": ["These values belong to the calculated collinear order, which may well not be the real one, and another order would have others.", "The couplings are from the energies of collinear orders, with the relaxed crystal held. 13 runs were made, in cells of up to 40 atoms. The k-meshes have 12 to 24 points.", "The Curie–Weiss temperature is much rougher than an ordering temperature, and can have the wrong sign where couplings compete.", "A coupling's neighbours are the number of such pairs that an atom of its first site has, on average.", "With the same couplings, quantum spins S would have mean-field and Curie–Weiss temperatures (S + 1)/S times as large as these classical ones.", "With a U the couplings and magnons may still be too strong. Classical spins order too low, which can hide that in the temperature.", "The remaining notes are on the crystal's structure and ground state.", "In our tests on five chlorides and bromides, the gap in r²SCAN with a U was up to 1.5 eV too narrow.", "r²SCAN+U+rVV10 can choose the wrong magnetic order, or give one to a crystal that really has none."], "caution": "The crystal's structure or ground state is in some doubt; see the notes after the results.", "structure": {"cell": {"a": 7.263, "b": 7.585, "c": 12.786, "beta": 124.81}, "sites": [["K", "4e", 0.2764, 0.0746, 0.7516], ["Na", "2a", 0, 0, 0], ["Cr", "2d", 0.5, 0, 0.5], ["Br", "4e", 0.1827, 0.009, 0.267], ["Br", "4e", 0.2556, 0.6802, 0.0424], ["Br", "4e", 0.3623, 0.2174, 0.0392]], "relaxed_in": "r²SCAN+U+rVV10 (U = 1 eV on Cr)", "starting_structure": "a calculated one from the Alexandria database"}, "values": {"curie_temperature_K": 3.9, "mean_field_temperature_K": 5.1, "curie_weiss_temperature_K": 5.1, "model_keeps_the_order": true, "magnon_bandwidth_meV": 1.3, "spin_wave_stiffness_meV_Å2": 7.7, "exchange_stiffness_pJ_per_m": 0.03, "mean_spins_with_what_they_induce_μB": {"Cr": 3.0}, "chief_couplings": [{"pair": "Cr–Cr", "distance_Å": 7.26, "neighbours": 2, "J_meV": 0.15}, {"pair": "Cr–Cr", "distance_Å": 7.42, "neighbours": 4, "J_meV": 0.05}, {"pair": "Cr–Cr", "distance_Å": 7.43, "neighbours": 4, "J_meV": 0.1}, {"pair": "Cr–Cr", "distance_Å": 7.59, "neighbours": 2, "J_meV": 0.2}]}, "ground_state": {"method": "r²SCAN+U+rVV10", "program": "dft", "energy_above_hull_meV_per_atom": 4, "magnetic_order": "ferromagnetic", "kind_of_order_is_decided_in_this_method": false}, "notes_on_the_results": {"notes": ["They are fitted to E = −Σ J e·e over pairs of unit vectors, so a positive J favours parallel spins. There are 4 couplings, out to 7.6 Å, which take in those of longer bonds. The fit misses the energies by 0.02 meV per spin, where those energies span 1.0 meV per spin.", "All of one atom's couplings add up to: Cr +1.31 meV.", "In the model this order is stable against every small turn, so no spiral, canting or other order lies lower.", "The magnons are from linear spin-wave theory without anisotropy. Their stiffness is the geometric mean of three principal values that run from 5.1 to 11 meV Å².", "The remaining notes are on the crystal's structure and ground state.", "The magnetic order is undecided, since the lowest states are too close to rank with confidence. The spins lie 7.3 Å or more apart and hardly couple, so they would be paramagnetic at all but the lowest temperatures."]}, "run_times": {"this_property": ["r²SCAN+U+rVV10 single point, 13 runs (spin-polarised): from 14 s (20 atoms, 24 k-points) to 44 s (40 atoms, 12 k-points) on 16 vCPUs (Intel Xeon), summing to 6.0 min.", "UppASD, classical Heisenberg Monte Carlo temperature scan with the model's ground state and spin waves (2 spins and 12 couplings per cell, supercells of some thousands of spins): 15 s on 16 vCPUs (Intel Xeon).", "Together these used 99 vCPU-minutes."]}}